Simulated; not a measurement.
{"formula": "MgInMoF6", "space_group": "P-31c", "property": "magnetic ordering temperature, exchange couplings and magnons", "method": {"name": "r²SCAN+U (U = 2.7 eV on Mo) fit to collinear orders' energies, with a classical Monte Carlo", "program": "The DFT code and UppASD 6.0.2", "known_error": "On oxides and fluorides with a U it was mostly too low, and came within a quarter of the measured ordering temperature for 7 of 9 in our first test but only 1 of 11 in a second, where it gave 0.1 to 2 times the measured one, and it was far too high for a ferromagnetic iodide."}, "notes": ["These values belong to the calculated collinear order, which may well not be the real one, and another order would have others.", "The couplings are from the energies of collinear orders, with the relaxed crystal held. 10 runs were made, in cells of up to 36 atoms. The k-meshes have 15 to 48 points.", "The model leaves out anisotropy, which can hold a collinear order against a small gain.", "The Curie–Weiss temperature is much rougher than an ordering temperature, and can have the wrong sign where couplings compete.", "A coupling's neighbours are the number of such pairs that an atom of its first site has, on average.", "With the same couplings, quantum spins S would have mean-field and Curie–Weiss temperatures (S + 1)/S times as large as these classical ones.", "With a U the couplings and magnons may still be too strong. Classical spins order too low, which can hide that in the temperature.", "The remaining notes are on the crystal's structure and ground state.", "The gap in r²SCAN+U may be too narrow, but a U on Mo or W can also open a gap in a crystal that is really a metal.", "r²SCAN+U can choose the wrong magnetic order, or give one to a crystal that really has none."], "caution": "Some of these results are doubtful; see the notes after them.", "structure": {"cell": {"a": 5.454, "c": 11.801}, "sites": [["Mg", "2c", "1/3", "2/3", 0.25], ["In", "2b", 0, 0, 0], ["Mo", "2d", "2/3", "1/3", 0.25], ["F", "12i", 0.0101, 0.3722, 0.1595]], "relaxed_in": "r²SCAN+U (U = 2.7 eV on Mo)", "starting_structure": "a calculated one from the Alexandria database"}, "values": {"curie_temperature_K": null, "mean_field_temperature_K": null, "curie_weiss_temperature_K": -0.16, "model_keeps_the_order": false, "magnon_bandwidth_meV": null, "mean_spins_with_what_they_induce_μB": {"Mo": 3.0}, "chief_couplings": [{"pair": "Mo–Mo", "distance_Å": 5.45, "neighbours": 6, "J_meV": -0.01}, {"pair": "Mo–Mo", "distance_Å": 6.69, "neighbours": 6, "J_meV": 0.0}, {"pair": "Mo–Mo", "distance_Å": 8.63, "neighbours": 6, "J_meV": 0.01}]}, "ground_state": {"method": "r²SCAN+U", "program": "dft", "energy_above_hull_meV_per_atom": 72, "magnetic_order": "ferromagnetic", "kind_of_order_is_decided_in_this_method": false}, "notes_on_the_results": {"notes": ["They are fitted to E = −Σ J e·e over pairs of unit vectors, so a positive J favours parallel spins. There are 3 couplings, out to 8.6 Å, which take in those of longer bonds. The fit misses the energies by 0.00 meV per spin, where those energies span 0.10 meV per spin. One of the orders lies 0.05 meV per spin below the calculated order.", "All of one atom's couplings add up to: Mo −0.04 meV.", "Cooled in UppASD, the model ends in another collinear order, 0.05 meV per spin below this order. In that state the Mo–Mo pairs at 5.45 Å that are parallel in this order have a mean cosine of −0.33, and the Mo–Mo pairs at 6.69 Å that are parallel in this order have a mean cosine of −0.33.", "In a classical Monte Carlo (UppASD) the cooled state orders at 0.15 K, against 0.26 K in mean field. Since that state isn't the collinear order that was calculated, neither of its temperatures is given as a value. The order's stiffness depends on distant couplings, which stand in for all longer ones, so the Monte Carlo's figure is rough.", "The remaining notes are on the crystal's structure and ground state.", "The lowest calculated mixture of competing phases rests on the fitted energy of Mo, with which that metal's compounds are usually off by 0.1 eV for each of its atoms, and seldom by over 0.3. Alloys and other metal-rich compounds of Mo are left out in r²SCAN+U, and one of them might lower the mixture.", "The magnetic order is undecided, since the lowest states are too close to rank with confidence.", "The gap depends on the order: in r²SCAN+U and on the same k-points, another state, with opposed spins and no net moment, has a gap that is 0.20 eV wider."]}, "run_times": {"this_property": ["r²SCAN+U single point, 2 runs (18 atoms, 48 k-points, spin-polarised): 18 to 26 s each on 4 vCPUs (AMD EPYC).", "r²SCAN+U single point, 8 runs (36 atoms, spin-polarised): from 10 s (25 k-points) to 20 s (16 k-points) on 16 vCPUs (AMD EPYC), summing to 1.8 min.", "UppASD, classical Heisenberg Monte Carlo temperature scan with the model's ground state (2 spins and 18 couplings per cell, supercells of some thousands of spins): 20 s on 16 vCPUs (Intel Xeon).", "Together these used 38 vCPU-minutes."]}}